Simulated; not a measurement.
{"film": "amorphous In₂O₃", "defect": "one added O", "series": "Added O atoms in amorphous In₂O₃, from site to site", "method": "Plane-wave PAW DFT in our DFT code, at the one k-point (¼, ¼, ¼) and at the film's own fixed lattice. r²SCAN found the structures, with the middle of a smooth cutoff at 330 eV in the searches and then at 540 eV. HSE06, DD-PBE0 and HISS are single points at those structures, at 510 eV. DD-PBE0 has 1/ε∞ = 0.243 of exact exchange, by the film's calculated ε∞, and HISS is a double range-separated hybrid. An even number of electrons was relaxed without spin, and then tested for a lower magnetic state in r²SCAN, but in the hybrids only at a peroxide's saddles with a narrow gap. \"HSE06, relaxed\" is no single point, but has each structure converged again in HSE06. At each charge DFT relaxed starting structures about the site. Where a first round of those gave a form of the wanted sort, with an even number of electrons, a learned potential proposed more. The lowest form of that sort was taken, which needn't be the lowest in the cell. Where hops were searched, it then settled, step by step, into any lower minimum that it reaches with its charge kept, either over less than 0.2 eV or, if that minimum is no hop away, by a way no higher than its lowest hop. The film wasn't annealed about it. At −2 the added O is an oxide ion like the rest, and is taken to be the one that is left over when all O are matched to the perfect film's sites by the least movement. At 0 two O are bonded, as a peroxide. The first starts lay within about 3.5 Å of the chosen O, and were followed wherever they relaxed to. The charge −1, which has one hole within 4.2 Å of the added O, was searched from their forms. A single hole counts as trapped if two atoms have at least 0.45 of its spin in r²SCAN, by Hirshfeld's moments. r²SCAN tends to spread a hole, and to distort the film too little about it. It may find none where a hybrid would, and the hybrids' single points may bind one too weakly. That, or a missed form, would make the correlation energy U too low. So a hole was also relaxed in HSE06 directly, with the metals pushed back from one O near the defect, and the spin set there. It began from r²SCAN's lowest minimum, or from the form with no hole, and r²SCAN's starts may include its result. In \"HSE06, relaxed\", levels and comparisons between sites take the lower of the two forms, unless that hole went over 4.2 Å away. Where it's over 0.1 eV the lower, those comparisons leave out the other methods' values that involve this charge, as a film's means always do. They leave out those values in every method where HSE06's hole didn't stay at the defect, and r²SCAN's lies over 0.2 eV above one that spread or went elsewhere. A formation energy has the Fermi level at the same method's conduction edge, counts O from ½O₂ at rest, and has Kumagai and Oba's correction for a charge's images. A level (q/q′) is the Fermi level at which those charges' lowest forms tie. Unless they say otherwise, levels are counted from the same method's conduction edge in the perfect cell, with its atoms at rest, so a positive one is in the band. The valence edge is that cell's highest filled level, and a level under it means that the holes would rather be in the band. Two charges' forms may lie at different places, and what is calculated from both then includes the energy of that move. The edges are from a 2×2×2 mesh through Γ. Electrons that spread over more than a quarter of the atoms are the band's, and give no value. Atoms' charges and spins, lengths and harmonic wavenumbers are r²SCAN's, the last with all but the defect's own atoms held. A free energy adds the ideal gases, those atoms' modes and an O₂'s spin states, less the chosen O's three modes for each O of the film that those atoms include or replace, and no other change in the film's vibrations or edges. To see whether the glass itself had relaxed, each of r²SCAN's forms was undone and relaxed, which can miss a gain. A form one hop away wasn't, and may include one. It's the end of a hop that was recorded, and others may end lower. In, Ga and Zn count as bonded to O, F or N within 2.65, 2.35 and 2.5 Å, and to Cl within 0.35 more. Two anions are bonded within 2.1 Å, or 2.3 with Cl. A metal's count of O leaves out an added O₂. Its bond to O is broken or made if it passes that length by 0.15 Å on both sides. Coordinates are in Å from the middle of the defect's anions, or from the O that has most of a lone hole, as are a form's distances to the chosen site and to other forms. The film's change leaves out any atom that is added or taken out, with its bonds.", "film's_making": "The film is modelled by 7 cubic, periodic and stoichiometric cells of 180 atoms, with no surface and no hydrogen of their own. A learned potential cooled each from a melt, at 30 K/ps from 1,900 to 700 K, at no pressure. Most compositions were cooled more slowly, but those like this one then tend to crystallise. 5 more of this film's cells were dropped for beginning to crystallise. r²SCAN relaxed the cells to zero pressure, though a cube keeps a shear stress of about 1 GPa, and aged them: it put a vacancy (neutral, and +2) or a proton at each O, or a hydride beside each metal atom, relaxed, undid that and relaxed again, and kept any form that was over 0.04 eV lower with no O–O or metal–metal bond. A wider search can still find lower ones. A sputtered or ALD film isn't made so, and its structure may differ.", "known_errors": "At 30 sites of ten such defects in three compositions, r²SCAN's search was repeated with up to twice the starts and other random shakes. Of their 55 forms, 51 kept their energy within 0.05 eV. The other four differed by 0.3 to 0.5 eV (20 to 35% of r²SCAN's mean gap), two each way, so a search can miss a lower form. In cells four times as large, relaxed again in r²SCAN at the lower cutoff and with no new search, 55 formation energies moved by 0.13 eV, and 39 levels by 0.12 (root mean squares; both about 9% of that gap). Those of charged added O, of two holes and of two trapped electrons moved by up to 0.5. At the same structures, 16 r²SCAN levels differed in VASP by 0.04 eV, and 47 formation energies by 0.08 (root mean squares; 3 and 6% of that gap). From each method's conduction edge, 27 two-electron levels of added O, and of N, F or Cl in an O's place, lay on average 0.60 eV higher in r²SCAN than in the RPA with G₀W₀'s edge, and 0.42 higher in HSE06 (20 and 14% of G₀W₀'s gap). DD-PBE0's and HISS's differed from the RPA's by 2 and 4% of it (root mean squares).", "lab_check": "No energy or level of this defect in an amorphous film was compared with a measurement, so those and their trends with composition are unchecked. We found no sound measured energy of a peroxide of In, Ga or Zn. In crystals, the enthalpies of making Li₂O₂, SrO₂ and BaO₂ from their metals' oxides and O₂ were compared with measured ones, at 298 K and with r²SCAN's harmonic modes. HSE06's were too high by 0.29 eV for each added O (a root mean square; 49% of their size), which misses our bar of 0.2 eV, DD-PBE0's by 49%, HISS's by 41% and r²SCAN's by 27%. HSE06's changes between metals were off by 17% of the measured changes, within our bar of 50%. HSE06's gap of amorphous InGaZnO₄ is 21% under measured ones, and DD-PBE0's and HISS's are 8 to 9% over.", "cell": {"atoms": "In72 O108", "side_Å": 13.55, "film's_density_g/cm³": 6.77}, "site": "cell 2, site 78, an O that was chosen at random, apart from its cell's others, though its defect then led to a lower form of the cell", "cell's_gap_eV": {"r²SCAN": 0.83, "HSE06": 1.73, "DD-PBE0": 2.35, "HISS": 2.61, "HSE06, relaxed": 1.78}, "calculated_static_permittivity_in_the_correction": 15.9, "charges": [{"charge": "0", "starting_structures": "48", "it_is": "a peroxide ion", "bonds": ["O–O at 1.502 Å"], "its_anions": [{"atom": "O", "its_metals_(and_how_many_O_each_has)": "In at 2.21 Å (5 O), In at 2.38 Å (6 O), In at 2.41 Å (6 O)", "Bader_charge_e": -0.73}, {"atom": "O", "its_metals_(and_how_many_O_each_has)": "In at 2.18 Å (6 O), In at 2.21 Å (5 O)", "Bader_charge_e": -0.75}], "from_the_chosen_site_Å": 3.1, "film's_change": {"furthest_move": "O by 0.73 Å", "move_over_0.5_Å": "1 O", "bonds_broken": "1 In–O", "bonds_made": "1 In–O"}, "atoms_within_3.5_Å_xyz": "O 0.12 -0.45 0.59; O -0.12 0.45 -0.59; In 1.78 -0.46 -1.12; In -1.54 1.98 0.14; In 0.69 0.46 2.52; O -2.47 -1.34 -0.45; In -1.59 -1.97 1.31; O -0.30 2.17 1.85; In -1.14 -1.76 -2.02; O 0.94 -2.39 -1.51; O 2.83 1.16 -0.33; O -2.39 1.36 -1.78; O -0.40 -1.22 3.01; O -0.11 -0.49 -3.37; In -0.68 1.51 -3.07", "its_own_atoms'_wavenumbers_cm⁻¹": [845, 434, 387, 266, 233, 179], "formation_energy_eV": {"r²SCAN": 0.56, "HSE06": 0.72, "DD-PBE0": 0.71, "HISS": 0.58, "HSE06, relaxed": 0.71}, "to_add_for_a_free_energy_eV": {"against": "0.2 bar of O₂"}}, {"charge": "−1", "starting_structures": "9, of which 7 trapped their charge on other atoms", "its_anions": [{"atom": "O", "its_metals_(and_how_many_O_each_has)": "In at 2.14 Å (6 O), In at 2.15 Å (6 O), In at 2.17 Å (6 O)", "Bader_charge_e": -1.04, "spin": 0.43}], "atoms_with_at_least_0.1_of_the_hole's_spin": [{"atom": "O", "its_metals_(and_how_many_O_each_has)": "In at 2.14 Å (6 O), In at 2.15 Å (6 O), In at 2.17 Å (6 O)", "Bader_charge_e": -1.04, "spin": 0.43, "is_the_defect's_own_atom": true}, {"atom": "O", "its_metals_(and_how_many_O_each_has)": "In at 2.19 Å (5 O), In at 2.26 Å (6 O), In at 2.33 Å (6 O), In at 2.49 Å (6 O)", "Bader_charge_e": -1.11, "spin": 0.37, "from_the_first_Å": 2.33, "is_the_defect's_own_atom": false}, {"atom": "O", "its_metals_(and_how_many_O_each_has)": "In at 2.18 Å (5 O), In at 2.18 Å (6 O), In at 2.20 Å (6 O), In at 2.20 Å (5 O)", "Bader_charge_e": -1.25, "spin": 0.1, "from_the_first_Å": 2.48, "is_the_defect's_own_atom": false}], "from_the_chosen_site_Å": 2.65, "film's_change": {"furthest_move": "O by 0.58 Å", "move_over_0.5_Å": "1 O", "bonds_made": "1 In–O"}, "atoms_within_3.5_Å_xyz": "O 0.00 0.00 0.00; In -1.68 0.46 1.23; In -0.92 0.14 -1.93; In 1.32 -1.72 0.14; O -0.36 -1.61 1.64; O 0.94 1.28 -1.91; O 2.65 -0.17 0.76; O -2.72 -0.10 -0.68; O -0.44 -1.89 -2.31; In -0.12 2.89 -0.85; O -1.28 2.57 0.95; In 2.64 1.39 -0.57; O -0.59 0.87 3.02; O 1.48 2.83 0.54", "formation_energy_eV": {"r²SCAN": 0.18, "HSE06": 0.52, "DD-PBE0": 0.24, "HISS": 0.09, "HSE06, relaxed": 0.45}, "of_which_the_images'_correction_in_r²SCAN_eV": 0.08, "the_hole_as_it_relaxed_in_HSE06_directly,_with_that_method's_lengths_and_spins": {"its_anions": [{"atom": "O", "its_metals_(and_how_many_O_each_has)": "In at 2.21 Å (6 O), In at 2.23 Å (5 O)", "spin": 0.86}], "atoms_with_at_least_0.1_of_the_hole's_spin": [{"atom": "O", "its_metals_(and_how_many_O_each_has)": "In at 2.21 Å (6 O), In at 2.23 Å (5 O)", "spin": 0.86, "is_the_defect's_own_atom": true}], "from_the_chosen_site_Å": 7.44, "from_the_other_charges'_forms_Å": {"0": 5.2, "−2": 0.1}, "film's_change": {"furthest_move": "O by 0.33 Å"}, "formation_energy_eV": {"HSE06, relaxed": 0.43}}}, {"charge": "−2", "starting_structures": "39", "it_is": "an oxide ion", "its_anions": [{"atom": "O", "its_metals_(and_how_many_O_each_has)": "In at 2.13 Å (5 O), In at 2.14 Å (5 O), In at 2.15 Å (6 O)", "Bader_charge_e": -1.3}], "from_the_chosen_site_Å": 7.42, "film's_change": {"furthest_move": "O by 0.69 Å", "move_over_0.5_Å": "1 O and 1 In", "bonds_broken": "2 In–O"}, "atoms_within_3.5_Å_xyz": "O 0.00 0.00 0.00; In -0.03 0.01 -2.13; In 0.27 2.03 0.63; In 0.95 -1.92 0.24; O 0.14 -2.10 -1.83; O -0.64 2.53 -1.17; O 2.34 1.62 0.71; O 2.69 -1.18 -0.76; O -1.00 1.94 2.26; O 1.71 -1.49 2.25; O 1.59 1.34 -2.46; In -2.56 0.66 2.15; In 3.21 0.78 -1.04", "its_own_atoms'_wavenumbers_cm⁻¹": [534, 431, 263], "formation_energy_eV": {"r²SCAN": -0.25, "HSE06": -0.27, "DD-PBE0": -0.82, "HISS": -1.22, "HSE06, relaxed": -0.34}, "of_which_the_images'_correction_in_r²SCAN_eV": 0.35, "to_add_for_a_free_energy_eV": {"against": "0.2 bar of O₂", "100 °C": 0.38}}], "between_the_charges'_forms_in_r²SCAN_Å": {"0 and −1": 1.7, "0 and −2": 5.1, "−1 and −2": 6.0}, "levels_from_the_conduction_edge_eV": {"(0/−2)": {"r²SCAN": -0.4, "HSE06": -0.49, "DD-PBE0": -0.77, "HISS": -0.9, "HSE06, relaxed": -0.52}, "(0/−1)": {"r²SCAN": -0.38, "HSE06": -0.2, "DD-PBE0": -0.48, "HISS": -0.5, "HSE06, relaxed": -0.28}, "(−1/−2)": {"r²SCAN": -0.43, "HSE06": -0.78, "DD-PBE0": -1.06, "HISS": -1.3, "HSE06, relaxed": -0.77}}, "those_levels_over_the_valence_edge_eV": {"(0/−2)": {"r²SCAN": 0.43, "HSE06": 1.24, "DD-PBE0": 1.58, "HISS": 1.71, "HSE06, relaxed": 1.26}, "(0/−1)": {"r²SCAN": 0.45, "HSE06": 1.53, "DD-PBE0": 1.87, "HISS": 2.12, "HSE06, relaxed": 1.5}, "(−1/−2)": {"r²SCAN": 0.4, "HSE06": 0.95, "DD-PBE0": 1.29, "HISS": 1.31, "HSE06, relaxed": 1.01}}, "correlation_energy_U,_the_second_electron's_level_less_the_first's_eV": {"r²SCAN": -0.05, "HSE06": -0.58, "DD-PBE0": -0.58, "HISS": -0.81, "HSE06, relaxed": -0.49}, "stablest_of_these_charges_at_the_conduction_edge,_before_any_hop": {"r²SCAN": "−2", "HSE06": "−2", "DD-PBE0": "−2", "HISS": "−2", "HSE06, relaxed": "−2"}, "those_methods_agree_on_it": true, "notes": ["Adding this defect and undoing it lowered the cell by 0.37 eV in r²SCAN, so the search began again from the lower cell, in which the chosen O may have moved, and all values are counted from that."], "note_on_the_runs": "A run of rough relaxations has up to four, with the time of all and the steps of the longest.", "run_times": ["rough r²SCAN relaxations of a search, in our DFT code, 143 runs (180 to 181 atoms): 59 to 3,796 s each on 4 vCPUs (AMD EPYC, AMD EPYC 9755, Intel Xeon).", "relaxations with a learned potential, and not DFT, 8 runs (181 atoms): 4 to 9 s each on one shared H100.", "r²SCAN relaxation and single point, in our DFT code, 13 runs (180 to 181 atoms): 180 to 515 s each on 8 vCPUs (AMD EPYC, AMD EPYC 9755, Intel Xeon).", "single points in HSE06, DD-PBE0, HISS, with the search for lower states, in our DFT code, 7 runs (180 to 181 atoms): 38 to 139 s each on one H100.", "HSE06 relaxation and single point, in our DFT code, 10 runs (180 to 181 atoms): 22 to 70 s each on one H100.", "r²SCAN force constants by finite differences, in our DFT code, 6 runs (180 to 181 atoms): 259 to 639 s each on 8 vCPUs (AMD EPYC, AMD EPYC 9755, Intel Xeon).", "single points in HSE06, DD-PBE0, HISS, with the search for lower states, in our DFT code (181 atoms): 3,505 s on 16 vCPUs (AMD EPYC 9R45).", "HSE06 relaxation and single point, in our DFT code (181 atoms): 4,384 s on 16 vCPUs (AMD EPYC 9755).", "the molecule O₂ in each method, in our DFT code (2 atoms): 53 s on one H200.", "rough r²SCAN relaxations of a search, in our DFT code (180 atoms): 54 s on 8 vCPUs (AMD EPYC).", "single points in r²SCAN, HSE06, DD-PBE0, HISS, with the search for lower states, in our DFT code (180 atoms): 139 s on one H100.", "single points in HSE06, with the search for lower states, in our DFT code (180 atoms): 43 s on one H100."]}